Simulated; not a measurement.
{"formula": "ZnSnO2", "space_group": "C2/m", "property": "effective masses", "method": {"name": "r²SCAN without spin–orbit coupling or phonons, as the bare bands' conductivity masses, averaged over each edge's carriers at 300 K", "program": "The DFT code and BoltzTraP2 26.3.1", "known_error": "In our tests against HSE06 with spin–orbit coupling, r²SCAN's mean masses were 8% off for the electrons of 12 semiconductors and 13% off for the holes of nine, which were mostly too light."}, "notes": ["A carrier's mass is the harmonic mean over directions.", "The distance to the next band is the least at one k-point, among the states within 0.1 eV of the edge.", "Coordinates of k are in the reciprocal axes of the conventional cell.", "The remaining notes are on the crystal's structure and ground state.", "The gap of an oxide of Zn, Cd, In or tetravalent Sn in r²SCAN is often half the real one."], "caution": "The crystal's structure or ground state is in some doubt; see the notes after the results.", "structure": {"cell": {"a": 16.065, "b": 3.383, "c": 11.895, "beta": 130.9}, "sites": [["Zn", "4i", 0.0848, 0, 0.1935], ["Zn", "4i", 0.1843, 0, 0.5887], ["Sn", "4i", 0.3209, 0, 0.9442], ["Sn", "4i", 0.4839, 0, 0.3318], ["O", "4i", 0.0752, 0, 0.976], ["O", "4i", 0.0879, 0, 0.3661], ["O", "4i", 0.3351, 0, 0.7736], ["O", "4i", 0.392, 0, 0.4347]], "relaxed_in": "r²SCAN", "starting_structure": "a calculated one from the Alexandria database"}, "values": {"electron_mass_mₑ": 0.57, "electron_masses_by_direction_mₑ": {"at 16° from c": 0.42, "across that direction": 0.7}, "electron_density_of_states_mass_mₑ": 0.9, "effective_density_of_conduction_states_at_300_K_per_cm3": 2.1e+19, "conduction_bottom_at": "near k = (0.73, 0, −0.07)", "distance_to_the_next_conduction_band_eV": 0.5, "hole_mass_mₑ": 3.0, "hole_masses_by_direction_mₑ": {"along b": 1.2, "at 11° from c": 8.3, "at 11° from the normal to the bc plane": 14}, "hole_density_of_states_mass_mₑ": 7.7, "effective_density_of_valence_states_at_300_K_per_cm3": 5.3e+20, "valence_top_at": "near k = (0.95, 0.42, −0.52)", "distance_to_the_next_valence_band_eV": 0.11}, "ground_state": {"method": "r²SCAN", "program": "dft", "energy_above_hull_meV_per_atom": 128, "magnetic_order": "none"}, "notes_on_the_results": {"notes": ["The remaining notes are on the crystal's structure and ground state.", "The crystal's relaxation began in space group P-1 with 16 atoms in the primitive cell, and ended within 0.03 Å of the higher symmetry of space group C2/m.", "Learned potentials relaxed some other structures of this formula and put them higher, and DFT didn't calculate them, so one may still be lower."]}, "run_times": {"this_property": ["r²SCAN single point with band energies, 5 runs (16 atoms, 48 k-points): from 11 s (bands at 122 k-points) to 21 s (bands at 320 k-points) on 16 vCPUs (AMD EPYC), summing to 88 s.", "r²SCAN single point with band energies (16 atoms, 48 k-points, bands at 2 k-points): 26 s on 4 vCPUs (AMD EPYC).", "BoltzTraP2, band interpolation and Boltzmann transport (16 atoms, 4 bands, 623 irreducible k-points): 14 s on 4 vCPUs (AMD EPYC).", "Together these used 26 vCPU-minutes."]}}